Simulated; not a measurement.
{"formula": "Ba3MgNb2O9", "space_group": "P-3m1", "property": "point defect", "of": {"defect": "O vacancy", "site": ["O", "6i", 0.1718, 0.8282, 0.6745]}, "method": {"name": "HSE06 supercell at one k-point, with the atoms held where r²SCAN left them after a search in PBEsol, and corrected for its size", "program": "VASP 6.6.1, with our DFT code for the band gap and the permittivities, and pydefect 0.10.1 for the correction", "known_error": "Seven anion vacancies' levels were 0.5 eV from measured ones on average."}, "notes": ["In such a compound of Nb, HSE06's gap may be too wide as well as too narrow, and the levels' depths err with it.", "The remaining notes are on the crystal's structure and ground state.", "In a wide-gap oxide of Ti, V, Nb, Ta, Mo or W, the gap in r²SCAN is typically 0 to 15% below the measured edge of absorption, by our tests."], "caution": "Some of these results are doubtful; see the notes after them.", "values": {"host_band_gap_eV": 4.27, "stable_charges": [2, 1, 0], "further_charges_may_be_stable": true, "transition_levels": [{"charges": "+2/+1", "above_valence_band_eV": 3.55, "below_conduction_band_eV": 0.73}, {"charges": "+1/0", "above_valence_band_eV": 3.96, "below_conduction_band_eV": 0.32}]}, "structure": {"cell": {"a": 5.785, "c": 7.1}, "sites": [["Ba", "1a", 0, 0, 0], ["Ba", "2d", "1/3", "2/3", 0.3331], ["Mg", "1b", 0, 0, 0.5], ["Nb", "2d", "1/3", "2/3", 0.8212], ["O", "3e", 0.5, 0, 0], ["O", "6i", 0.1718, 0.8282, 0.6745]], "relaxed_in": "r²SCAN", "starting_structure": "a measured one from the Crystallography Open Database"}, "ground_state": {"method": "r²SCAN", "program": "our DFT code", "energy_above_hull_meV_per_atom": 0, "magnetic_order": "none"}, "notes_on_the_results": {"notes": ["Charges from +2 to 0 were calculated, in a supercell of 90 atoms whose images lie 10.0 Å apart. There, at one mean-value k-point, away from Γ, VASP relaxed eight defect structures with PBEsol, and then, with r²SCAN, the best at each charge that the defect held. A relaxation stops, often at its first step in the second functional, once it is predicted to gain under 4 meV more in the first or 8 meV in the second, and that gain is counted. One that runs out of steps may have up to 50 meV left. The size correction (after Kumagai and Oba) uses a static permittivity of 27 to 45 by axis. Of two sites it is on the one that is lowest at a charge of +2, by 0.36 eV in PBEsol. Its other charges were started only there, and on another site its levels may differ.", "VASP then ran HSE06 on four of the defect's structures and on the perfect cell, with the atoms held. Those are the states that were stable in r²SCAN or might become so, and the hybrid hasn't tested any other charge. The valence-band top is the perfect cell's highest level, moved by r²SCAN's step from its k-point to the true top, and the gap of 4.3 eV is HSE06's by our DFT code.", "As the Fermi level rises through the gap, the defect's charge goes from +2 to +1, then 0. (+2/+1) lies 3.55 eV above the valence-band top and 0.73 eV below the conduction-band bottom. (+1/0) lies 3.96 eV above the valence-band top and 0.32 eV below the conduction-band bottom. No negative state was found to be stable in the gap.", "Counting from the valence-band top, the study from r²SCAN's energies, in the same gap, has (+2/+1) at 3.51 eV; (+1/0) at 3.94 eV.", "At a charge of +2, its nearest Nb (at first 1.92 Å away) moves about 0.25 Å outwards, and its nearest Mg (at first 2.12 Å away) moves about 0.2 Å outwards. At a charge of +1, with one unpaired electron and 62% of the atoms' spin on one Nb, its nearest Nb (at first 1.92 Å away) moves about 0.15 Å outwards, and its nearest Mg (at first 2.12 Å away) moves about 0.15 Å outwards. At a charge of 0, its nearest Nb (at first 1.92 Å away) moves about 0.1 Å outwards, and its nearest Mg (at first 2.12 Å away) moves about 0.1 Å outwards.", "No run was made at a negative charge, since the search stops where PBEsol shows no level of the defect's own for more electrons, so such a state isn't ruled out."]}, "run_times": {"this_property": ["Our DFT code, r²SCAN single point (15 atoms, 4×4×4 k-mesh): 8 s on 4 vCPUs (AMD EPYC).", "Our DFT code, HSE06 single point with band energies (15 atoms, 36 k-points, bands at 2 k-points): 39 s on 16 vCPUs (AMD EPYC).", "Our DFT code, r²SCAN single point with band energies (15 atoms, 100 k-points, bands at 4 k-points): 9 s on 4 vCPUs (AMD EPYC).", "Our DFT code, r²SCAN DFPT Γ-point phonons, permittivity and Born charges with their ground state (15 atoms, 4×4×4 k-mesh, further k-points of its own for the field's response): 44 s on 16 vCPUs (Intel Xeon).", "pydefect, finite-size charge corrections, 13 runs: 2 to 4 s each on 4 vCPUs, summing to 36 s.", "Its runs, timed or not, include those on the perfect crystal, and the semilocal search for the defect's structures."]}}